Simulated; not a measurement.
{"formula": "La2C2O", "space_group": "C2/c", "property": "Bader charges", "method": {"name": "r²SCAN, with Bader's analysis of the density", "program": "our DFT code", "known_error": "In our tests on over 100 crystals, our DFT code's and VASP's mean charges of an element differed by 0.01 e in the median, and by about 0.3 e at most, in perchlorates, where our DFT code's match a calculation with all the electrons."}, "notes": ["A Bader charge is not an oxidation state: in a salt it's usually smaller, and in an alloy it also counts how the atoms share the space.", "Our own script averages the atoms' charges, and gives any maximum of the density on a bond between two like atoms of a non-metal or metalloid to those atoms.", "Electrons between the atoms, as in an electride, count as an atom's unless the density has a maximum there."], "structure": {"cell": {"a": 13.701, "b": 4.364, "c": 6.747, "beta": 108.81}, "sites": [["La", "8f", 0.1289, 0.1673, 0.0951], ["C", "8f", 0.2257, 0.3701, 0.5206], ["O", "4e", 0, 0.9597, 0.25]], "relaxed_in": "r²SCAN", "starting_structure": "a calculated one from the Alexandria database"}, "values": {"mean_charges_e": {"La": 1.8, "C": -1.08, "O": -1.44}, "mean_basin_volumes_Å3": {"La": 22.5, "C": 15.9, "O": 18.6}}, "ground_state": {"method": "r²SCAN", "program": "our DFT code", "energy_above_hull_meV_per_atom": 63, "magnetic_order": "none"}, "run_times": {"this_property": ["Our DFT code, r²SCAN single point with Bader charges (10 atoms, 512 k-points): 13 s on 16 vCPUs (AMD EPYC)."]}}